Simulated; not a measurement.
{"formula": "VF4", "space_group": "C2/c", "property": "effective masses", "method": {"name": "r²SCAN+U+rVV10 without spin–orbit coupling or phonons, as the bare bands' conductivity masses, averaged over each edge's carriers at 300 K", "program": "The DFT code and BoltzTraP2 26.3.1"}, "notes": ["A carrier's mass is the harmonic mean over directions.", "The distance to the next band is the least at one k-point, among the states within 0.1 eV of the edge.", "A density-of-states mass is that of one band with both spins which would hold as many carriers.", "The moments are held in their order, which a real crystal may have lost at 300 K. Another order, even of nearly the same energy, can halve or double a heavy mass.", "Values are capped at 50 mₑ. A heavier mass is only rough, and the interpolation's noise can make it far too light.", "These masses can depend strongly on the U, and with the same U two codes differed by a quarter in one of our tests. Real carriers in such a crystal may hop as small polarons, which are left out.", "Coordinates of k are in the reciprocal axes of the conventional cell.", "The remaining notes are on the crystal's structure and ground state.", "In our tests on five chlorides and bromides, the gap in r²SCAN with a U was up to 1.5 eV too narrow. We have tested no fluoride, whose gap may be several eV too narrow.", "r²SCAN+U+rVV10 can choose the wrong magnetic order, or give one to a crystal that really has none.", "A U can give moments to a compound with one d electron that really has none, as it does the metal SrVO₃, and VO₂, whose ions really pair."], "caution": "Some of these results are doubtful; see the notes after them.", "values": {"electron_mass_mₑ": 14, "electron_masses_by_direction_mₑ": {"along c": 5.1, "along b": "over 50", "along a": "over 50"}, "electron_density_of_states_mass_mₑ": 15, "effective_density_of_conduction_states_at_300_K_per_cm3": 1.4e+21, "conduction_bottom_at": "near k = (0, 0.63, 0)", "distance_to_the_next_conduction_band_of_its_spin_eV": 0.0, "distance_to_the_conduction_bottom_of_the_other_spin_eV": 0.77, "hole_mass_mₑ": 7.9, "hole_masses_by_direction_mₑ": {"at 3° from the normal to the ab plane": 3.0, "at 3° from a": 31, "along b": "over 50"}, "hole_density_of_states_mass_mₑ": 7.4, "effective_density_of_valence_states_at_300_K_per_cm3": 5e+20, "valence_top_at": "zone-boundary point k = (1, 0, 0)", "distance_to_the_next_valence_band_of_its_spin_eV": 0.36, "distance_to_the_valence_top_of_the_other_spin_eV": 2.93}, "structure": {"cell": {"a": 9.19, "b": 5.362, "c": 5.063, "beta": 90.91}, "sites": [["V", "4e", 0, 0.1629, 0.25], ["F", "8f", 0.1005, 0.1246, 0.5818], ["F", "8f", 0.1313, 0.3512, 0.1197]], "relaxed_in": "r²SCAN+U+rVV10 (U = 1 eV on V)", "starting_structure": "a calculated one from the Materials Project"}, "ground_state": {"method": "r²SCAN+U+rVV10", "program": "dft", "energy_above_hull_meV_per_atom": 55, "magnetic_order": "ferromagnetic", "kind_of_order_is_decided_in_this_method": false}, "notes_on_the_results": {"notes": ["Electrons, whose edge lies at a point near k = (0, 0.63, 0): 5.07 mₑ along c, 99 along b and 440 along a, with a harmonic mean of 14.3. Their density-of-states mass, that of one band with both spins which would hold as many carriers as all their valleys do, is 14.9 mₑ. At the edge's own wavevector, the next band of its spin lies 0.10 eV higher. Among the states within 0.1 eV of the edge, that vertical distance falls to zero. The other spin's edge lies about 0.77 eV higher.", "Holes, whose edge lies at the zone-boundary point k = (1, 0, 0): 3.00 mₑ at 3° from the normal to the ab plane, 31.3 at 3° from a and 76 along b, with a harmonic mean of 7.92. Their density-of-states mass, that of one band with both spins which would hold as many carriers as all their valleys do, is 7.35 mₑ. At the edge's own wavevector, the next band of its spin lies 0.48 eV lower. Among the states within 0.1 eV of the edge, that vertical distance falls to about 0.36 eV. The other spin's edge lies about 2.93 eV lower.", "The gap of these bands, 1.28 eV, is well under HSE06's, 3.13, but HSE06 can overstate the gaps of such compounds, so either may be the nearer.", "The remaining notes are on the crystal's structure and ground state.", "The crystal lies 55 meV per atom above another structure of this formula, a measured one (COD 1539645) in space group P2_1/c.", "The magnetic order is undecided, since the lowest states are too close to rank with confidence."], "on_the_method": {"known_error": "We have no test on magnets or on bands as narrow as its electrons' and holes', whose masses depend strongly on the functional and the U, and whose real carriers often hop as small polarons."}}, "run_times": {"this_property": ["r²SCAN+U+rVV10 single point with band energies, 5 runs (10 atoms, 300 k-points, spin-polarised): from 11 s to 31 s (both of those: bands at 320 k-points) on 16 vCPUs, summing to 99 s.", "BoltzTraP2, band interpolation and Boltzmann transport (10 atoms, 5 bands, 372 irreducible k-points): 5 s on 4 vCPUs (AMD EPYC).", "Together these used 27 vCPU-minutes."]}}